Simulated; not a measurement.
{"formula": "YSc2PtGa3Ge2", "space_group": "Amm2", "property": "electric field gradients and quadrupole couplings", "method": {"name": "r²SCAN", "program": "dft", "known_error": "These runs use's own PAW data, which differ from the ground state's."}, "notes": ["The gradients are for atoms at rest. Vzz is the tensor's principal value of largest size. A coupling is the size of eQVzz/h, for the isotope's tabulated quadrupole moment Q (Stone, IAEA, INDC(NDS)-0833, 2021). A site's number counts its element's sites in the structure's order.", "Spin–orbit coupling is left out, which can move the gradients at and beside Pt. In our tests it moved some heavy elements' by next to nothing, and Bi's in Bi₂Se₃ by over half.", "We haven't compared a gradient at Pt with measurement, so the known error doesn't cover it."], "caution": "Some of these results are doubtful; see the notes after them.", "structure": {"cell": {"a": 4.105, "b": 12.037, "c": 6.661}, "sites": [["Y", "2a", 0, 0, 0], ["Sc", "4d", 0, 0.208, 0.3809], ["Pt", "2a", 0, 0, 0.5644], ["Ga", "2b", 0.5, 0, 0.3336], ["Ga", "4e", 0.5, 0.1194, 0.6953], ["Ge", "4e", 0.5, 0.1736, 0.0844]], "relaxed_in": "r²SCAN", "starting_structure": "a calculated one from the Open Quantum Materials Database"}, "values": {"sites": {"Y": {"Vzz_1e21_V_per_m2": -1.1, "asymmetry": 1.0}, "Sc": {"Vzz_1e21_V_per_m2": -0.68, "asymmetry": 0.15, "isotope": "45Sc", "quadrupole_coupling_size_MHz": 3.61, "highest_NQR_line_MHz": 0.772}, "Pt": {"Vzz_1e21_V_per_m2": 1.66, "asymmetry": 0.81, "Vzz_axis": "along b"}, "Ga1": {"Vzz_1e21_V_per_m2": -7.48, "asymmetry": 0.88, "isotope": "69Ga", "quadrupole_coupling_size_MHz": 30.9, "highest_NQR_line_MHz": 17.4}, "Ga2": {"Vzz_1e21_V_per_m2": -5.85, "asymmetry": 0.17, "isotope": "69Ga", "quadrupole_coupling_size_MHz": 24.2, "highest_NQR_line_MHz": 12.2}, "Ge": {"Vzz_1e21_V_per_m2": -10.8, "asymmetry": 0.05, "isotope": "73Ge", "quadrupole_coupling_size_MHz": 51.3, "highest_NQR_line_MHz": 8.54}}}, "ground_state": {"method": "r²SCAN", "program": "dft", "energy_above_hull_meV_per_atom": 11, "magnetic_order": "none"}, "notes_on_the_results": {"notes": ["By Löwdin's projections in the DFT code, Pt's d orbitals hold 8.93 electrons, and dxy + dx²−y² − (dxz + dyz)/2 − dz² is −0.06, with z along the axis of Vzz. These counts move charge from anions to cations, so they compare only between sites with like neighbours, and to about 0.03 electron. A positive imbalance makes Vzz more positive, but uneven p orbitals, which aren't counted, often outweigh it.", "The gradient at Pt is what is left of large parts that cancel.", "At Y, Sc, Ga1, Ga2 and Ge, a coarser mesh of k-points may change the gradient by up to a quarter, or by 0.04 × 10²¹ V/m² where it is small.", "Where the asymmetry is near 1, Vzz's sign and axis say little."]}, "run_times": {"this_property": ["r²SCAN single point with electric field gradients (9 atoms, 2,600 k-points): 3.5 min on 4 vCPUs (Intel Xeon).", "r²SCAN single point with electric field gradients on a coarser k-mesh as a check (9 atoms, 1,152 k-points): 2.5 min on 4 vCPUs (Intel Xeon).", "r²SCAN single point (9 atoms, 540 k-points): 48 s on 4 vCPUs (AMD EPYC).", "Together these used 27 vCPU-minutes."]}}